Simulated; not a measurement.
{"formula": "CaCuSb", "space_group": "P6_3/mmc", "property": "point defect", "of": {"defect": "Te on Sb's site"}, "method": {"name": "r²SCAN supercell at one k-point, searched from several starting structures in PBEsol, corrected for its size, and set against HSE06's band edges", "program": "VASP 6.6.1, with our DFT code for the band edges and the permittivity, and pydefect 0.10.1 for the correction", "known_error": "Twenty donors' levels were 0.15 eV from measured ones on average, but the seven deeper than 0.1 eV were 0.4 off and the worst 1.4; formation energies were 0.5 eV off for Schottky and Frenkel pairs, nearly all in halides, and a like calculation of neutral oxygen vacancies was 0.8 eV off; those tests had no host whose gap r²SCAN closes."}, "notes": ["Charges from +1 to −1 were calculated, in a supercell of 48 atoms whose images lie 11.3 Å apart. There, at one mean-value k-point, away from Γ, VASP relaxed eight defect structures with PBEsol, and then, with r²SCAN, the best at each charge that the defect held. A relaxation stops, often at its first step in the second functional, once it is predicted to gain under 4 meV more in the first or 8 meV in the second, and that gain is counted. One that runs out of steps may have up to 50 meV left. The size correction (after Kumagai and Oba) uses a static permittivity of 18 to 24 by axis, from our DFT code's perturbation theory with r²SCAN. That functional gives this crystal next to no gap, so the permittivity is a rough one, from a coarse k-mesh that avoids the points of high symmetry, and with the response to a field in HSE06."], "caution": "Some of these results are doubtful; see the notes after them.", "values": {"host_band_gap_eV": 0.29, "stable_charges": [1, 0], "transition_levels": [{"charges": "+1/0", "above_valence_band_eV": 0.28, "below_conduction_band_eV": 0.01, "kind": "shallow donor"}], "formation_energy_with_fermi_level_at_valence_band_top_eV": {"+1": 1.51, "0": 1.79}, "formation_energy_with_fermi_level_in_mid_gap_eV": 1.66, "growth_for_these_energies": {"favours_the_defect": "most", "chemical_potentials_from_elements_at_0_K_eV": {"Te": -1.48, "Sb": 0.0}, "in_equilibrium_with": ["elemental Cu", "solid CaTe from the Materials Project"]}}, "structure": {"cell": {"a": 4.432, "c": 8.241}, "sites": [["Ca", "2a", 0, 0, 0], ["Cu", "2c", "1/3", "2/3", 0.25], ["Sb", "2d", "1/3", "2/3", 0.75]], "relaxed_in": "r²SCAN", "starting_structure": "a measured one from the Crystallography Open Database"}, "ground_state": {"method": "r²SCAN", "program": "our DFT code", "energy_above_hull_meV_per_atom": 0, "magnetic_order": "none"}, "notes_on_the_results": {"notes": ["Aligned by the mean electrostatic potential, HSE06's valence-band top lies 0.22 eV below r²SCAN's, and its conduction-band bottom 0.09 eV above r²SCAN's, whose bands overlap by 0.01 eV with the supercell's settings. Since its bands meet or nearly do, r²SCAN's edges needn't be the same states as HSE06's, so whatever rests on them is rough. Spin–orbit coupling is left out, and may narrow that gap by up to a few tenths of an eV. Unless it is said below, a deep level stays put while those edges move, so its depth changes by that edge's shift.", "The level (+1/0) is shallow: no deeper state of its electron was found by a search that began in PBEsol, and a hydrogen-like model with a calculated band mass of 0.32 free-electron masses binds it by roughly 0.012 eV.", "At a charge of +1, it has 3 Cu at 2.60 Å and 6 Ca at 3.33 to 3.36 Å, where Sb had 3 Cu at 2.56 Å and 6 Ca at 3.29 Å.", "At a charge of −1 the extra electrons spread widely from each of the search's usual starting structures that settled in PBEsol, whose conduction band lies too low. So four distorted starting structures were relaxed again at a k-point where that band lies 0.10 eV higher. None gave a settled structure with those electrons localised in the gap. A DX centre isn't ruled out.", "With so narrow a gap in r²SCAN the bands are far from parabolic, so the band mass is rough, and so is a shallow level's depth. Only the nearest neighbours are listed, so longer bonds may be left out.", "The remaining notes are on the crystal's structure and ground state.", "The ground state's bands, in r²SCAN, touch or overlap only slightly, and that functional can close a real gap.", "Spin–orbit coupling takes the ground state's density of states at the Fermi level from 0.02 to 0.06 per eV per atom."]}, "run_times": {"this_property": ["Our DFT code, r²SCAN single point (6 atoms, 75 k-points): 5 s on 4 vCPUs (AMD EPYC).", "Our DFT code, HSE06 single point with band energies (6 atoms, 144 k-points, bands at 1 k-point): 30 s on 16 vCPUs (AMD EPYC).", "Our DFT code, r²SCAN single point with band energies (6 atoms, 196 k-points, bands at 4 k-points): 7 s on 4 vCPUs (AMD EPYC).", "Our DFT code, r²SCAN DFPT permittivity and Born charges with their ground state, stopped by an error (6 atoms, 75 k-points): 73 s on 16 vCPUs (AMD EPYC).", "Our DFT code, HSE06 DFPT permittivity and Born charges with their ground state (6 atoms, 75 k-points): 12 min on 16 vCPUs (AMD EPYC).", "Our DFT code, r²SCAN DFPT Γ-point phonons with their ground state (6 atoms, 75 k-points): 8.6 min on 4 vCPUs (AMD EPYC).", "pydefect, finite-size charge corrections, 7 runs: 2 s each on 4 vCPUs (AMD EPYC), summing to 14 s.", "Its runs, timed or not, include those on the perfect crystal, and any on an element, but not those behind its hull of competing phases."]}}